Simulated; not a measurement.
{"formula": "C22H13ClN2", "space_group": "P-1", "property": "electric field gradients and quadrupole couplings", "method": {"name": "r²SCAN+rVV10", "program": "dft", "known_error": "In our tests on 74 crystals, 83 quadrupole couplings of various elements lay typically 10% from the measured ones, and within 25% four times in five, though small ones can be far off."}, "notes": ["The gradients are for atoms at rest. Vzz is the tensor's principal value of largest size. A coupling is the size of eQVzz/h, for the isotope's tabulated quadrupole moment Q (Stone, IAEA, INDC(NDS)-0833, 2021). A site's number counts its element's sites in the structure's order.", "Our tests had no ²H, and no ¹⁴N in a molecule. Where water or a CH₃, NH₃ or NH₄ group turns, a measured coupling is an average, and can be far smaller.", "The remaining notes are on the crystal's structure and ground state.", "In a crystal of molecules, the gap in r²SCAN+rVV10 was typically 35 to 45% narrower than by G₀W₀ in our tests."], "caution": "Some of these results are doubtful; see the notes after them.", "values": {"sites": {"C1": {"Vzz_1e21_V_per_m2": 2.61, "asymmetry": 0.32}, "C2": {"Vzz_1e21_V_per_m2": 3.1, "asymmetry": 0.07}, "C3": {"Vzz_1e21_V_per_m2": -1.95, "asymmetry": 0.97}, "C4": {"Vzz_1e21_V_per_m2": -2.48, "asymmetry": 0.36}, "C5": {"Vzz_1e21_V_per_m2": 2.92, "asymmetry": 0.24}, "C6": {"Vzz_1e21_V_per_m2": -2.0, "asymmetry": 0.03}, "C7": {"Vzz_1e21_V_per_m2": 1.93, "asymmetry": 0.4}, "C8": {"Vzz_1e21_V_per_m2": 3.21, "asymmetry": 0.07}, "C9": {"Vzz_1e21_V_per_m2": 2.85, "asymmetry": 0.24}, "C10": {"Vzz_1e21_V_per_m2": 2.4, "asymmetry": 0.84}, "C11": {"Vzz_1e21_V_per_m2": 2.35, "asymmetry": 0.57}, "C12": {"Vzz_1e21_V_per_m2": 3.04, "asymmetry": 0.12}, "C13": {"Vzz_1e21_V_per_m2": 3.08, "asymmetry": 0.2}, "C14": {"Vzz_1e21_V_per_m2": 3.06, "asymmetry": 0.09}, "C15": {"Vzz_1e21_V_per_m2": 2.43, "asymmetry": 0.73}, "C16": {"Vzz_1e21_V_per_m2": 3.1, "asymmetry": 0.17}, "C17": {"Vzz_1e21_V_per_m2": 2.9, "asymmetry": 0.14}, "C18": {"Vzz_1e21_V_per_m2": 2.76, "asymmetry": 0.44}, "C19": {"Vzz_1e21_V_per_m2": 2.28, "asymmetry": 0.08}, "C20": {"Vzz_1e21_V_per_m2": -3.64, "asymmetry": 0.66}, "C21": {"Vzz_1e21_V_per_m2": 3.23, "asymmetry": 0.06}, "C22": {"Vzz_1e21_V_per_m2": 3.08, "asymmetry": 0.19}, "H1": {"Vzz_1e21_V_per_m2": 2.91, "asymmetry": 0.05, "isotope": "2H", "quadrupole_coupling_size_MHz": 0.201, "highest_NQR_line_MHz": 0.154}, "H2": {"Vzz_1e21_V_per_m2": 2.86, "asymmetry": 0.07, "isotope": "2H", "quadrupole_coupling_size_MHz": 0.197, "highest_NQR_line_MHz": 0.152}, "H3": {"Vzz_1e21_V_per_m2": 2.87, "asymmetry": 0.06, "isotope": "2H", "quadrupole_coupling_size_MHz": 0.199, "highest_NQR_line_MHz": 0.152}, "H4": {"Vzz_1e21_V_per_m2": 2.69, "asymmetry": 0.06, "isotope": "2H", "quadrupole_coupling_size_MHz": 0.186, "highest_NQR_line_MHz": 0.142}, "H5": {"Vzz_1e21_V_per_m2": 2.88, "asymmetry": 0.05, "isotope": "2H", "quadrupole_coupling_size_MHz": 0.199, "highest_NQR_line_MHz": 0.152}, "H6": {"Vzz_1e21_V_per_m2": 2.89, "asymmetry": 0.07, "isotope": "2H", "quadrupole_coupling_size_MHz": 0.199, "highest_NQR_line_MHz": 0.153}, "H7": {"Vzz_1e21_V_per_m2": 2.88, "asymmetry": 0.06, "isotope": "2H", "quadrupole_coupling_size_MHz": 0.199, "highest_NQR_line_MHz": 0.152}, "H8": {"Vzz_1e21_V_per_m2": 2.86, "asymmetry": 0.06, "isotope": "2H", "quadrupole_coupling_size_MHz": 0.198, "highest_NQR_line_MHz": 0.151}, "H9": {"Vzz_1e21_V_per_m2": 2.88, "asymmetry": 0.06, "isotope": "2H", "quadrupole_coupling_size_MHz": 0.199, "highest_NQR_line_MHz": 0.152}, "H10": {"Vzz_1e21_V_per_m2": 2.86, "asymmetry": 0.07, "isotope": "2H", "quadrupole_coupling_size_MHz": 0.198, "highest_NQR_line_MHz": 0.152}, "H11": {"Vzz_1e21_V_per_m2": 2.89, "asymmetry": 0.05, "isotope": "2H", "quadrupole_coupling_size_MHz": 0.2, "highest_NQR_line_MHz": 0.153}, "H12": {"Vzz_1e21_V_per_m2": 2.74, "asymmetry": 0.05, "isotope": "2H", "quadrupole_coupling_size_MHz": 0.189, "highest_NQR_line_MHz": 0.145}, "H13": {"Vzz_1e21_V_per_m2": 2.88, "asymmetry": 0.06, "isotope": "2H", "quadrupole_coupling_size_MHz": 0.199, "highest_NQR_line_MHz": 0.152}, "N1": {"Vzz_1e21_V_per_m2": -9.84, "asymmetry": 0.35, "isotope": "14N", "quadrupole_coupling_size_MHz": 4.86, "highest_NQR_line_MHz": 4.08}, "N2": {"Vzz_1e21_V_per_m2": -9.8, "asymmetry": 0.29, "isotope": "14N", "quadrupole_coupling_size_MHz": 4.84, "highest_NQR_line_MHz": 3.99}, "Cl": {"Vzz_1e21_V_per_m2": 34.4, "asymmetry": 0.14, "Vzz_axis": "towards a neighbouring C", "isotope": "35Cl", "quadrupole_coupling_size_MHz": 67.9, "highest_NQR_line_MHz": 34.0}}}, "structure": {"cell": {"a": 8.771, "b": 9.695, "c": 10.744, "alpha": 71.72, "beta": 81.68, "gamma": 63.86}, "sites": [["C", "2i", 0.0097, 0.2158, 0.3643], ["C", "2i", 0.0158, 0.5848, 0.1375], ["C", "2i", 0.0191, 0.8206, 0.166], ["C", "2i", 0.037, 0.0607, 0.7675], ["C", "2i", 0.0551, 0.2878, 0.8085], ["C", "2i", 0.071, 0.9644, 0.7066], ["C", "2i", 0.1038, 0.8574, 0.6318], ["C", "2i", 0.1589, 0.5645, 0.057], ["C", "2i", 0.1604, 0.8021, 0.0812], ["C", "2i", 0.1702, 0.6467, 0.4947], ["C", "2i", 0.1747, 0.1721, 0.2946], ["C", "2i", 0.1947, 0.1559, 0.1677], ["C", "2i", 0.2173, 0.53, 0.4275], ["C", "2i", 0.2294, 0.6748, 0.027], ["C", "2i", 0.271, 0.7327, 0.4805], ["C", "2i", 0.3159, 0.1493, 0.3582], ["C", "2i", 0.3527, 0.1183, 0.106], ["C", "2i", 0.3547, 0.5057, 0.344], ["C", "2i", 0.4074, 0.7116, 0.3901], ["C", "2i", 0.4449, 0.6005, 0.3239], ["C", "2i", 0.4742, 0.1092, 0.2974], ["C", "2i", 0.4928, 0.0937, 0.1709], ["H", "2i", 0.0381, 0.5016, 0.8392], ["H", "2i", 0.0862, 0.1771, 0.1156], ["H", "2i", 0.1636, 0.2742, 0.7427], ["H", "2i", 0.1419, 0.4627, 0.4402], ["H", "2i", 0.2161, 0.4611, 0.0192], ["H", "2i", 0.2173, 0.8858, 0.063], ["H", "2i", 0.3001, 0.1613, 0.4568], ["H", "2i", 0.3398, 0.66, 0.9631], ["H", "2i", 0.3652, 0.1113, 0.006], ["H", "2i", 0.3924, 0.4172, 0.2911], ["H", "2i", 0.3835, 0.9365, 0.8766], ["H", "2i", 0.4179, 0.9079, 0.6516], ["H", "2i", 0.4786, 0.7827, 0.3757], ["N", "2i", 0.0277, 0.6794, 0.5696], ["N", "2i", 0.2382, 0.8342, 0.5527], ["Cl", "2i", 0.3902, 0.4263, 0.7902]], "relaxed_in": "r²SCAN+rVV10", "starting_structure": "a measured one from the Crystallography Open Database"}, "ground_state": {"method": "r²SCAN+rVV10", "program": "dft", "energy_above_hull_meV_per_atom": 288, "magnetic_order": "none"}, "notes_on_the_results": {"notes": ["By Löwdin's projections, Cl's p orbital along the axis of Vzz holds 1.28 electrons, and the two across it 1.94 each on average. These counts move charge from anions to cations, so they compare only between sites with like neighbours, and to about 0.03 electron. In our tests such counts followed large changes of a gradient, but not always those of about 10%.", "Where the asymmetry is near 1, Vzz's sign and axis say little.", "The remaining notes are on the crystal's structure and ground state.", "Its volume ends 6% smaller than in the measured structure from which it began. The calculation leaves out thermal and zero-point expansion."]}, "run_times": {"this_property": ["r²SCAN+rVV10 single point with electric field gradients (76 atoms, 60 k-points): 20 s on 16 vCPUs (AMD EPYC).", "r²SCAN+rVV10 single point (76 atoms, 60 k-points): 39 s on 16 vCPUs (AMD EPYC).", "Together these used 16 vCPU-minutes."]}}